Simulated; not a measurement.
{"material": "amorphous Si₅₇C₃₁N₁₂ at 2.736 g/cm³", "family": "covalent amorphous films", "design": {"base": "Si", "second": "C", "second_percent": 31, "third": "N", "third_percent": 12, "fourth": null, "fourth_percent": 0, "packing": 105}, "nominal_atomic_percent": {"C": 31.0, "N": 12.0, "Si": 57.0}, "method": "One cell of this glass, which learned potentials quenched from the melt and DFT then relaxed. One cell's values scatter about the glass's. Springs hindered gas molecules from forming while it was hot, and where there is Si they also hinder any O from bonding to C or H. The density is an input. So fast a quench leaves far more dangling bonds than a real film has, and the composition may really crystallise or unmix. VASP then calculated the cells in r²SCAN+rVV10 at one k-point, without spin. A cell counts as relaxed if no force is over 0.15 eV/Å. A learned potential proposes how the ions follow a strain or a field, and directions in which it slides are pinned. That can leave one cell's modulus a fifth too high. The moduli are Voigt's averages, an upper bound. Neighbours are counted within 0.4 Å of the sum of their covalent radii but not across four-membered rings, and their means are over the atoms other than hydrogen. The mean bond length averages each kind of bond's median, and leaves out bonds to hydrogen. The formation energy is from the elements' crystals and molecules, whose runs had their own cutoff and k-meshes, with no correction. The electrons' responses are plain r²SCAN's. The spectrum is of independent electrons on a finer mesh, with the empty bands raised by HSE06's shift. The index is at 633 nm, from ε∞ in a finite field, with that spectrum's dispersion. A defect's absorption can pull a cell's index below √ε∞.", "check_against_measurements": {"summary": "Against measurements on deposited films, at their measured densities, this method's mean error, and its root-mean-square error in a change, were: Young's modulus 15% high and 31% (9 cases, and 4 with no value); index 31% high and 76% (10 cases, and 7 with no value); dielectric constant κ 4% low and 23% (13 cases, and 1 with no value). Over amorphous materials of all sorts, they were 1% high and 2% for 50 bond lengths, and 1% high and 13% for 53 coordination numbers. The index did no better than predicting no change. No formation energy or thermal conductivity was compared.", "properties": {"Young's modulus": {"bar": "missed, with an error in a change of 31%, against a bar of 22% and 143% for predicting no change", "least_change_taken_as_resolved": "37%"}, "dielectric constant κ": {"bar": "missed, with an error in a change of 23%, against a bar of 15% and 40% for predicting no change", "least_change_taken_as_resolved": "27%"}, "mean bond length": {"bar": "missed, with an error in a change of 2.7% among films, against a bar of 2% and 22% for predicting no change", "least_change_taken_as_resolved": "4%"}, "mean coordination number": {"bar": "missed, with an error in a change of 13% (15% among films), against a bar of 10% and 69% for predicting no change", "least_change_taken_as_resolved": "17%"}}, "failed": {"refractive index": "an error in a change of 76%, against a bar of 3.5% and 18% for predicting no change"}}, "atoms_in_the_cell": {"C": 31, "N": 12, "Si": 57}, "density_g_per_cm3": 2.736, "youngs_modulus_gpa": 216.956, "mean_coordination": 3.76, "mean_bond_length_angstrom": 1.965, "formation_energy_ev_per_atom": -0.017, "pressure_gpa": -3.952, "static_dielectric_constant": 13.437, "refractive_index": 3.324, "bulk_modulus_gpa": 124.324, "shear_modulus_gpa": 89.714, "electronic_dielectric_constant": 9.341, "hse06_gap_between_levels_at_gamma_ev": 1.186, "failures": [], "structure_from_the_learned_potential": {"cubic_cell_side_angstrom": 10.913, "positions_angstrom": {"C": [[8.267, 6.791, 5.429], [6.583, 0.794, 7.115], [7.308, 4.187, 2.613], [1.354, 0.328, 10.443], [7.393, 6.012, 8.461], [10.601, 4.566, 1.85], [0.891, 6.88, 3.435], [9.094, 7.924, 10.638], [5.097, 10.016, 4.088], [10.428, 5.213, 9.71], [5.332, 6.967, 4.201], [6.491, 2.05, 4.216], [7.861, 9.908, 1.964], [5.849, 9.633, 9.394], [5.961, 8.484, 6.901], [9.558, 7.713, 5.393], [8.68, 7.055, 2.616], [10.7, 9.886, 3.355], [0.846, 1.678, 5.021], [9.909, 2.33, 0.065], [10.721, 7.14, 6.336], [8.095, 10.511, 4.697], [10.41, 5.863, 6.798], [8.169, 4.956, 0.165], [9.287, 1.814, 3.029], [5.698, 10.158, 10.649], [1.149, 1.58, 2.077], [2.597, 9.669, 1.973], [0.173, 10.351, 0.262], [2.234, 4.015, 3.703], [1.275, 7.357, 0.32]], "N": [[0.286, 3.194, 7.555], [3.887, 1.205, 0.819], [0.091, 8.955, 8.745], [10.631, 10.131, 6.267], [8.51, 9.558, 7.485], [2.236, 9.968, 4.894], [9.055, 2.018, 6.05], [6.653, 1.604, 1.28], [10.012, 0.784, 8.549], [10.167, 4.247, 4.594], [8.683, 3.272, 8.588], [3.461, 1.177, 3.638]], "Si": [[3.899, 4.913, 9.411], [2.724, 4.655, 5.484], [8.072, 8.122, 1.19], [0.368, 4.889, 8.103], [2.402, 6.037, 7.98], [5.21, 2.381, 0.552], [0.872, 10.564, 1.937], [9.113, 10.823, 3.133], [9.275, 3.762, 10.159], [1.613, 2.566, 6.6], [2.128, 7.736, 2.021], [0.661, 10.671, 4.957], [2.702, 8.688, 5.984], [0.535, 4.943, 3.429], [3.022, 1.168, 8.051], [6.503, 4.661, 0.947], [4.777, 1.178, 6.636], [4.887, 8.293, 8.525], [6.858, 9.949, 7.791], [6.859, 9.567, 3.632], [5.911, 6.968, 0.838], [4.941, 8.521, 5.318], [5.758, 6.359, 9.475], [6.91, 0.001, 0.841], [4.974, 1.005, 4.428], [9.725, 2.259, 7.67], [7.526, 2.352, 2.67], [7.26, 7.283, 3.904], [6.235, 2.589, 7.682], [10.075, 10.136, 7.909], [2.572, 7.749, 9.751], [0.632, 5.458, 0.306], [9.073, 9.446, 5.841], [9.094, 5.102, 5.76], [10.217, 7.886, 3.562], [8.804, 5.234, 1.945], [5.951, 3.879, 3.905], [1.077, 8.095, 7.582], [4.287, 6.721, 2.547], [3.893, 10.392, 0.474], [10.485, 2.586, 1.717], [7.581, 1.173, 5.574], [1.604, 6.798, 5.186], [5.202, 5.496, 5.445], [10.533, 0.926, 10.183], [2.225, 1.744, 0.556], [8.795, 6.292, 9.874], [3.702, 4.413, 2.543], [4.534, 2.67, 9.181], [2.615, 4.147, 0.337], [7.73, 4.338, 7.577], [10.058, 2.486, 4.686], [3.307, 10.329, 3.555], [2.575, 10.226, 9.485], [2.015, 2.142, 3.617], [6.928, 6.862, 6.83], [10.76, 8.616, 10.492]]}}, "structure_relaxed_by_dft": {"cubic_cell_side_angstrom": 10.913, "positions_angstrom": {"C": [[8.252, 6.796, 5.437], [6.579, 0.795, 7.115], [7.334, 4.204, 2.644], [1.35, 0.375, 10.436], [7.385, 5.996, 8.468], [10.609, 4.566, 1.846], [0.902, 6.857, 3.5], [9.091, 7.932, 10.629], [5.095, 10.006, 4.072], [10.43, 5.223, 9.693], [5.307, 6.946, 4.196], [6.497, 2.045, 4.218], [7.862, 9.914, 1.963], [5.844, 9.639, 9.404], [5.92, 8.481, 6.914], [9.529, 7.725, 5.409], [8.713, 7.062, 2.629], [10.712, 9.886, 3.364], [0.857, 1.668, 5.022], [9.858, 2.322, 0.079], [10.653, 7.172, 6.367], [8.09, 10.509, 4.697], [10.426, 5.865, 6.764], [8.177, 4.964, 0.168], [9.302, 1.812, 3.045], [5.708, 10.167, 10.657], [1.147, 1.587, 2.07], [2.592, 9.673, 1.964], [0.154, 10.363, 0.259], [2.249, 3.986, 3.675], [1.288, 7.375, 0.321]], "N": [[0.314, 3.201, 7.548], [3.9, 1.222, 0.82], [0.057, 8.962, 8.731], [10.633, 10.109, 6.275], [8.487, 9.57, 7.487], [2.242, 9.966, 4.88], [9.066, 2.02, 6.056], [6.645, 1.63, 1.3], [10.014, 0.798, 8.548], [10.189, 4.25, 4.605], [8.707, 3.285, 8.584], [3.469, 1.168, 3.616]], "Si": [[3.899, 4.872, 9.374], [2.753, 4.565, 5.448], [8.091, 8.122, 1.201], [0.395, 4.902, 8.095], [2.428, 6.105, 7.995], [5.203, 2.445, 0.582], [0.867, 10.577, 1.93], [9.123, 10.821, 3.144], [9.28, 3.768, 10.162], [1.624, 2.535, 6.597], [2.14, 7.745, 2.039], [0.657, 10.668, 4.951], [2.662, 8.662, 5.941], [0.554, 4.936, 3.42], [3.064, 1.146, 8.06], [6.518, 4.661, 0.976], [4.768, 1.217, 6.605], [4.878, 8.241, 8.569], [6.836, 9.961, 7.778], [6.861, 9.583, 3.617], [5.933, 6.952, 0.851], [4.931, 8.518, 5.299], [5.769, 6.315, 9.506], [6.926, 0.035, 0.842], [4.973, 0.993, 4.425], [9.74, 2.272, 7.67], [7.546, 2.358, 2.684], [7.257, 7.276, 3.898], [6.196, 2.591, 7.653], [10.047, 10.153, 7.912], [2.523, 7.829, 9.707], [0.632, 5.466, 0.294], [9.05, 9.452, 5.845], [9.073, 5.096, 5.74], [10.233, 7.882, 3.587], [8.825, 5.242, 1.952], [5.968, 3.875, 3.92], [1.02, 8.175, 7.511], [4.274, 6.687, 2.528], [3.866, 10.405, 0.494], [10.477, 2.582, 1.72], [7.585, 1.173, 5.575], [1.637, 6.686, 5.253], [5.183, 5.469, 5.443], [10.519, 0.932, 10.193], [2.228, 1.755, 0.555], [8.799, 6.292, 9.877], [3.724, 4.378, 2.5], [4.575, 2.653, 9.21], [2.611, 4.15, 0.312], [7.725, 4.317, 7.588], [10.073, 2.479, 4.692], [3.311, 10.326, 3.532], [2.537, 10.232, 9.502], [2.018, 2.128, 3.597], [6.92, 6.863, 6.842], [10.752, 8.638, 10.488]]}}, "run_times": ["melt and quenches on learned NEPs in LAMMPS, and an anneal on PET-MAD-S 1.6, 6 runs (100 atoms): 3,554 to 6,326 s each on 4 vCPUs (AMD EPYC).", "r²SCAN+rVV10 relaxation in VASP, 6 runs (100 atoms): 201 to 1,273 s each on 16 vCPUs (AMD EPYC, Intel Xeon).", "r²SCAN response to a field in VASP, with no result: 95 s on 16 vCPUs (AMD EPYC).", "r²SCAN+rVV10 elastic constants in VASP, 6 runs (100 atoms): 539 to 1,084 s each on 16 vCPUs (AMD EPYC, Intel Xeon).", "HSE06 levels in VASP, 4 runs (100 atoms): 55 to 92 s each on 16 vCPUs (AMD EPYC, Intel Xeon).", "r²SCAN optical spectrum in VASP, 4 runs (100 atoms): 323 to 601 s each on 16 vCPUs (AMD EPYC).", "r²SCAN response to a field in VASP, 3 runs (100 atoms): 1,208 to 1,688 s each on 16 vCPUs (AMD EPYC).", "r²SCAN+rVV10 force constants in VASP, 3 runs (100 atoms): 377 to 664 s each on 16 vCPUs (AMD EPYC, Intel Xeon)."]}